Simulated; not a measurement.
{"series": "Ions by the loss of O from ReO3X, in the gas", "what_changes": "the ligand X", "about": "These values are gathered from the members' own records, and the series may have further members that aren't given here. A pair of members is compared in the methods that have both. The methods disagree on it if two put it in opposite orders, each by more than any stated margin, and it's otherwise too close to tell if one is within that margin. Signs are counted likewise. A percentage is null where the mean size is within the margin. Agreement between methods doesn't show that they're right.", "quantities": [{"quantity": "the threshold at 0 K of dissociative attachment, with the electron on what is lost, in eV", "methods_and_checks": ["A threshold is the least energy that an electron has to bring for the parts at rest, with no barrier or resonance calculated, and a negative one means that the step gives out energy. Single points in PySCF, in a triple-zeta basis with diffuse functions (quadruple zeta for CCSD(T)), on ωB97X-D3(BJ) structures, with a shared spin–orbit shift and, unless the value is vertical, zero-point energy. A member may never have been made. Each ion has the lowest form that any start reached. Other isomers weren't searched for, and may lie lower. Thresholds of attachment aren't checked against measurements."], "members": [{"member": "e⁻ + ReO3H → ReO2H + O⁻ (X = H)", "note": "The singlet of ReO2H lies too close to its triplet to be sure of its spin.", "ωB97M-V": 5.01, "PBE0-D3(BJ)": 5.19, "r²SCAN-D4": 5.49, "B2GP-PLYP-D3(BJ)": 5.58, "CCSD(T)": 5.33}, {"member": "e⁻ + ReO3Me → ReO2Me + O⁻ (X = Me)", "ωB97M-V": 4.88, "PBE0-D3(BJ)": 5.17, "r²SCAN-D4": 5.44, "B2GP-PLYP-D3(BJ)": 5.37, "CCSD(T)": 5.16}, {"member": "e⁻ + ReO3F → ReO2F + O⁻ (X = F)", "ωB97M-V": 4.18, "PBE0-D3(BJ)": 4.56, "r²SCAN-D4": 4.91, "B2GP-PLYP-D3(BJ)": 4.74, "CCSD(T)": 4.47}, {"member": "e⁻ + ReO3Cl → ReO2Cl + O⁻ (X = Cl)", "ωB97M-V": 4.2, "PBE0-D3(BJ)": 4.57, "r²SCAN-D4": 4.91, "B2GP-PLYP-D3(BJ)": 4.78, "CCSD(T)": 4.51}, {"member": "e⁻ + ReO3Br → ReO2Br + O⁻ (X = Br)", "ωB97M-V": 4.23, "PBE0-D3(BJ)": 4.6, "r²SCAN-D4": 4.93, "B2GP-PLYP-D3(BJ)": 4.81, "CCSD(T)": 4.53}, {"member": "e⁻ + ReO3(NH2) → ReO2(NH2) + O⁻ (X = NH2, amido)", "ωB97M-V": 4.12, "PBE0-D3(BJ)": 4.47, "r²SCAN-D4": 4.78, "B2GP-PLYP-D3(BJ)": 4.65, "CCSD(T)": 4.39}, {"member": "e⁻ + ReO3(OH) → ReO2(OH) + O⁻ (X = OH, hydroxo)", "ωB97M-V": 4.16, "PBE0-D3(BJ)": 4.53, "r²SCAN-D4": 4.87, "B2GP-PLYP-D3(BJ)": 4.71, "CCSD(T)": 4.45}, {"member": "e⁻ + ReO3(OMe) → ReO2(OMe) + O⁻ (X = OMe, methoxo)", "ωB97M-V": 4.15, "PBE0-D3(BJ)": 4.51, "r²SCAN-D4": 4.85, "B2GP-PLYP-D3(BJ)": 4.69, "CCSD(T)": 4.44}], "agreement": {"margin": 0.05, "all methods": {"on_each_member's_sign": {"agree": 8, "disagree": 0}, "on_each_pair's_order": {"agree": 17, "disagree": 0, "too_close_to_tell": 11}}, "PBE0-D3(BJ) against ωB97M-V": {"on_each_member's_sign": {"agree": 8, "disagree": 0}, "on_each_pair's_order": {"agree": 17, "disagree": 0, "too_close_to_tell": 11}, "mean_difference": 0.334, "mean_absolute_difference_as_percent_of_the_mean_size": 7.6, "mean_absolute_difference_in_changes_between_members_as_percent_of_their_mean_size": 18.5}, "r²SCAN-D4 against ωB97M-V": {"on_each_member's_sign": {"agree": 8, "disagree": 0}, "on_each_pair's_order": {"agree": 17, "disagree": 0, "too_close_to_tell": 11}, "mean_difference": 0.656, "mean_absolute_difference_as_percent_of_the_mean_size": 15.0, "mean_absolute_difference_in_changes_between_members_as_percent_of_their_mean_size": 26.2}, "B2GP-PLYP-D3(BJ) against ωB97M-V": {"on_each_member's_sign": {"agree": 8, "disagree": 0}, "on_each_pair's_order": {"agree": 18, "disagree": 0, "too_close_to_tell": 10}, "mean_difference": 0.55, "mean_absolute_difference_as_percent_of_the_mean_size": 12.6, "mean_absolute_difference_in_changes_between_members_as_percent_of_their_mean_size": 9.7}, "CCSD(T) against ωB97M-V": {"on_each_member's_sign": {"agree": 8, "disagree": 0}, "on_each_pair's_order": {"agree": 18, "disagree": 0, "too_close_to_tell": 10}, "mean_difference": 0.294, "mean_absolute_difference_as_percent_of_the_mean_size": 6.7, "mean_absolute_difference_in_changes_between_members_as_percent_of_their_mean_size": 5.2}}}, {"quantity": "the threshold at 0 K of dissociative ionisation, in eV", "methods_and_checks": ["A threshold is the least energy that an electron has to bring for the parts at rest, with no barrier or resonance calculated, and a negative one means that the step gives out energy. Single points in PySCF, in a triple-zeta basis with diffuse functions (quadruple zeta for CCSD(T)), on ωB97X-D3(BJ) structures, with a shared spin–orbit shift and, unless the value is vertical, zero-point energy. A member may never have been made. Each ion has the lowest form that any start reached. Other isomers weren't searched for, and may lie lower. The check that follows covers only the members that are marked as within it. On 16 measured thresholds of dissociative ionisation (of halomethanes, three hydrides and three carbonyls), ωB97M-V is off by a mean of 0.25 eV (2.1%), which passes the limit of 3% that was set beforehand, as do its trends."], "members": [{"member": "e⁻ + ReO3H → ReO2H⁺ + O + 2 e⁻ (X = H)", "ωB97M-V": 15.97, "PBE0-D3(BJ)": 15.96, "r²SCAN-D4": 16.25, "B2GP-PLYP-D3(BJ)": 16.05, "CCSD(T)": 16.02}, {"member": "e⁻ + ReO3Me → ReO2Me⁺ + O + 2 e⁻ (X = Me)", "ωB97M-V": 15.42, "PBE0-D3(BJ)": 15.38, "r²SCAN-D4": 15.63, "B2GP-PLYP-D3(BJ)": 15.51, "CCSD(T)": 15.49}, {"member": "e⁻ + ReO3F → ReO2F⁺ + O + 2 e⁻ (X = F)", "ωB97M-V": 15.95, "PBE0-D3(BJ)": 16.02, "r²SCAN-D4": 16.32, "B2GP-PLYP-D3(BJ)": 16.31, "CCSD(T)": 16.04}, {"member": "e⁻ + ReO3Cl → ReO2Cl⁺ + O + 2 e⁻ (X = Cl)", "ωB97M-V": 15.6, "PBE0-D3(BJ)": 15.64, "r²SCAN-D4": 15.94, "B2GP-PLYP-D3(BJ)": 15.88, "CCSD(T)": 15.7}, {"member": "e⁻ + ReO3Br → ReO2Br⁺ + O + 2 e⁻ (X = Br)", "ωB97M-V": 15.45, "PBE0-D3(BJ)": 15.47, "r²SCAN-D4": 15.76, "B2GP-PLYP-D3(BJ)": 15.68, "CCSD(T)": 15.54}, {"member": "e⁻ + ReO3(NH2) → ReO2(NH2)⁺ + O + 2 e⁻ (X = NH2, amido)", "ωB97M-V": 14.67, "PBE0-D3(BJ)": 14.72, "r²SCAN-D4": 15.01, "B2GP-PLYP-D3(BJ)": 14.87, "CCSD(T)": 14.73}, {"member": "e⁻ + ReO3(OH) → ReO2(OH)⁺ + O + 2 e⁻ (X = OH, hydroxo)", "ωB97M-V": 15.21, "PBE0-D3(BJ)": 15.28, "r²SCAN-D4": 15.58, "B2GP-PLYP-D3(BJ)": 15.46, "CCSD(T)": 15.31}, {"member": "e⁻ + ReO3(OMe) → ReO2(OMe)⁺ + O + 2 e⁻ (X = OMe, methoxo)", "ωB97M-V": 14.78, "PBE0-D3(BJ)": 14.82, "r²SCAN-D4": 15.11, "B2GP-PLYP-D3(BJ)": 14.96, "CCSD(T)": 14.86}], "agreement": {"margin": 0.05, "all methods": {"on_each_member's_sign": {"agree": 8, "disagree": 0}, "on_each_pair's_order": {"agree": 25, "disagree": 0, "too_close_to_tell": 3}}, "PBE0-D3(BJ) against ωB97M-V": {"on_each_member's_sign": {"agree": 8, "disagree": 0}, "on_each_pair's_order": {"agree": 26, "disagree": 0, "too_close_to_tell": 2}, "mean_difference": 0.03, "mean_absolute_difference_as_percent_of_the_mean_size": 0.3, "mean_absolute_difference_in_changes_between_members_as_percent_of_their_mean_size": 7.8}, "r²SCAN-D4 against ωB97M-V": {"on_each_member's_sign": {"agree": 8, "disagree": 0}, "on_each_pair's_order": {"agree": 25, "disagree": 0, "too_close_to_tell": 3}, "mean_difference": 0.319, "mean_absolute_difference_as_percent_of_the_mean_size": 2.1, "mean_absolute_difference_in_changes_between_members_as_percent_of_their_mean_size": 10.3}, "B2GP-PLYP-D3(BJ) against ωB97M-V": {"on_each_member's_sign": {"agree": 8, "disagree": 0}, "on_each_pair's_order": {"agree": 25, "disagree": 0, "too_close_to_tell": 3}, "mean_difference": 0.209, "mean_absolute_difference_as_percent_of_the_mean_size": 1.4, "mean_absolute_difference_in_changes_between_members_as_percent_of_their_mean_size": 19.5}, "CCSD(T) against ωB97M-V": {"on_each_member's_sign": {"agree": 8, "disagree": 0}, "on_each_pair's_order": {"agree": 26, "disagree": 0, "too_close_to_tell": 2}, "mean_difference": 0.08, "mean_absolute_difference_as_percent_of_the_mean_size": 0.5, "mean_absolute_difference_in_changes_between_members_as_percent_of_their_mean_size": 3.8}}}, {"quantity": "the threshold at 0 K of dissociative attachment, with the electron on what remains, in eV", "methods_and_checks": ["A threshold is the least energy that an electron has to bring for the parts at rest, with no barrier or resonance calculated, and a negative one means that the step gives out energy. Single points in PySCF, in a triple-zeta basis with diffuse functions (quadruple zeta for CCSD(T)), on ωB97X-D3(BJ) structures, with a shared spin–orbit shift and, unless the value is vertical, zero-point energy. A member may never have been made. Each ion has the lowest form that any start reached. Other isomers weren't searched for, and may lie lower. Thresholds of attachment aren't checked against measurements."], "members": [{"member": "e⁻ + ReO3H → ReO2H⁻ + O (X = H)", "note": "CCSD(T) is unsure, since its triples move it by 0.61 eV for this value.", "ωB97M-V": 3.89, "PBE0-D3(BJ)": 4.14, "r²SCAN-D4": 4.6, "B2GP-PLYP-D3(BJ)": 4.49, "CCSD(T)": 4.2}, {"member": "e⁻ + ReO3Me → ReO2Me⁻ + O (X = Me)", "note": "CCSD(T) is unsure, since its triples move it by 0.62 eV for this value.", "ωB97M-V": 4.18, "PBE0-D3(BJ)": 4.46, "r²SCAN-D4": 4.94, "B2GP-PLYP-D3(BJ)": 4.78, "CCSD(T)": 4.46}, {"member": "e⁻ + ReO3F → ReO2F⁻ + O (X = F)", "note": "CCSD(T) is unsure, since its triples move it by 0.71 eV for this value.", "ωB97M-V": 3.41, "PBE0-D3(BJ)": 3.74, "r²SCAN-D4": 4.28, "B2GP-PLYP-D3(BJ)": 4.08, "CCSD(T)": 3.74}, {"member": "e⁻ + ReO3Cl → ReO2Cl⁻ + O (X = Cl)", "note": "ωB97M-V is 0.37 eV from CCSD(T) for this value, so the main value is unsure. CCSD(T) is unsure, since its triples move it by 0.72 eV for this value.", "ωB97M-V": 3.14, "PBE0-D3(BJ)": 3.48, "r²SCAN-D4": 4.02, "B2GP-PLYP-D3(BJ)": 3.86, "CCSD(T)": 3.51}, {"member": "e⁻ + ReO3Br → ReO2Br⁻ + O (X = Br)", "note": "ωB97M-V is 0.37 eV from CCSD(T) for this value, so the main value is unsure. CCSD(T) is unsure, since its triples move it by 0.72 eV for this value.", "ωB97M-V": 3.11, "PBE0-D3(BJ)": 3.46, "r²SCAN-D4": 4.0, "B2GP-PLYP-D3(BJ)": 3.85, "CCSD(T)": 3.48}, {"member": "e⁻ + ReO3(NH2) → ReO2(NH2)⁻ + O (X = NH2, amido)", "note": "CCSD(T) is unsure, since its triples move it by 0.68 eV for this value.", "ωB97M-V": 3.97, "PBE0-D3(BJ)": 4.3, "r²SCAN-D4": 4.82, "B2GP-PLYP-D3(BJ)": 4.61, "CCSD(T)": 4.26}, {"member": "e⁻ + ReO3(OH) → ReO2(OH)⁻ + O (X = OH, hydroxo)", "note": "CCSD(T) is unsure, since its triples move it by 0.68 eV for this value.", "ωB97M-V": 3.75, "PBE0-D3(BJ)": 4.07, "r²SCAN-D4": 4.6, "B2GP-PLYP-D3(BJ)": 4.4, "CCSD(T)": 4.05}, {"member": "e⁻ + ReO3(OMe) → ReO2(OMe)⁻ + O (X = OMe, methoxo)", "note": "CCSD(T) is unsure, since its triples move it by 0.70 eV for this value.", "ωB97M-V": 3.91, "PBE0-D3(BJ)": 4.24, "r²SCAN-D4": 4.77, "B2GP-PLYP-D3(BJ)": 4.59, "CCSD(T)": 4.22}], "agreement": {"margin": 0.05, "all methods": {"on_each_member's_sign": {"agree": 8, "disagree": 0}, "on_each_pair's_order": {"agree": 24, "disagree": 0, "too_close_to_tell": 4}}, "PBE0-D3(BJ) against ωB97M-V": {"on_each_member's_sign": {"agree": 8, "disagree": 0}, "on_each_pair's_order": {"agree": 26, "disagree": 0, "too_close_to_tell": 2}, "mean_difference": 0.316, "mean_absolute_difference_as_percent_of_the_mean_size": 8.6, "mean_absolute_difference_in_changes_between_members_as_percent_of_their_mean_size": 7.8}, "r²SCAN-D4 against ωB97M-V": {"on_each_member's_sign": {"agree": 8, "disagree": 0}, "on_each_pair's_order": {"agree": 24, "disagree": 0, "too_close_to_tell": 4}, "mean_difference": 0.834, "mean_absolute_difference_as_percent_of_the_mean_size": 22.7, "mean_absolute_difference_in_changes_between_members_as_percent_of_their_mean_size": 14.5}, "B2GP-PLYP-D3(BJ) against ωB97M-V": {"on_each_member's_sign": {"agree": 8, "disagree": 0}, "on_each_pair's_order": {"agree": 25, "disagree": 0, "too_close_to_tell": 3}, "mean_difference": 0.663, "mean_absolute_difference_as_percent_of_the_mean_size": 18.1, "mean_absolute_difference_in_changes_between_members_as_percent_of_their_mean_size": 13.0}, "CCSD(T) against ωB97M-V": {"on_each_member's_sign": {"agree": 8, "disagree": 0}, "on_each_pair's_order": {"agree": 25, "disagree": 0, "too_close_to_tell": 3}, "mean_difference": 0.32, "mean_absolute_difference_as_percent_of_the_mean_size": 8.7, "mean_absolute_difference_in_changes_between_members_as_percent_of_their_mean_size": 8.4}}}]}